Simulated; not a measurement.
{"formula": "Ni3CoSe6", "space_group": "R3", "property": "orbital make-up of the electronic states", "method": {"name": "r²SCAN, with Löwdin's projections of the states", "program": "our DFT code", "known_error": "In our tests on 61 crystals, our DFT code and VASP agreed within 0.05 eV on a centre and 1 point on a share nine times in ten, but another choice of orbitals often changes a share by 10 to 60% of itself, and typically moves a centre by 0.1 eV, or by 0.3 for an early metal's d and 0.7 for a metal's p."}, "notes": ["Our DFT code projects the states on free atoms' orbitals, made orthogonal by Löwdin's method, and our own script averages over energy, so counts and shares are approximate.", "A shell's centre is the mean energy of the middle 80% of its filled states, over all its element's atoms, and its marks are the means around their 10% and 90% points. Its count includes its share of the bonds, so a formally empty shell has one too.", "Energies are from the Fermi level, and states are counted down to −12 eV, or −17 for Se 4p. A shell may have gaps between its marks, so its centre is a mean and needn't be a level. Weight in a distant band can pull a mark far out, and the centre too.", "Densities of states are of both spins, and are converged to about 5%, except beside narrow peaks and in dips. Those at the Fermi level are averaged over about 0.1 eV, so beside a steep edge they take in its tail.", "The rest of the states lies in shells that aren't named, such as most elements' outer s, or in no orbital, as between the atoms. Most metals' empty p shells aren't projected on, so their neighbours' counts and shares take in part of that weight.", "These states are calculated without spin–orbit coupling, which would split Se 4p.", "The remaining notes are on the crystal's structure and ground state.", "Without a U, r²SCAN can turn an insulating sulfide or selenide with moments into a metal, as r²SCAN did GaV₄S₈ in our tests, though most such metals had no gap in HSE06 either.", "r²SCAN can give a metal moments that are too large, or that the real one lacks, and can choose the wrong order."], "caution": "The crystal's structure or ground state is in some doubt; see the notes after the results.", "values": {"filled_shells": {"Ni 3d": {"electrons_per_atom": 8.6, "centre_eV": -2.47, "lower_mark_eV": -4.4, "upper_mark_eV": -1.2}, "Co 3d": {"electrons_per_atom": 7.7, "centre_eV": -1.92, "lower_mark_eV": -4.2, "upper_mark_eV": -0.8}, "Se 4p": {"electrons_per_atom": 4.4, "centre_eV": -3.81, "lower_mark_eV": -6.3, "upper_mark_eV": -0.9}}, "states_at_the_fermi_level_per_eV_per_atom": 0.5, "mean_states_per_eV_per_atom_in_ranges_from_the_fermi_level": {"−1.5 to 0 eV": 0.8, "−0.3 to 0 eV": 0.61, "0 to 0.3 eV": 0.48, "0 to 1.5 eV": 0.57}, "shares_at_the_fermi_level_percent": {"Se 4p": 49, "Ni 3d": 34, "Co 3d": 11, "the rest": 6}, "states_at_the_fermi_level_per_eV_per_atom_of_its_element": {"Ni 3d": 0.57, "Co 3d": 0.54, "Se 4p": 0.42}}, "structure": {"cell": {"a": 6.119, "c": 15.954}, "sites": [["Ni", "3a", 0, 0, 0], ["Ni", "3a", 0, 0, 0.1949], ["Ni", "3a", 0, 0, 0.4981], ["Co", "3a", 0, 0, 0.6933], ["Se", "9b", 0.0037, 0.698, 0.5974], ["Se", "9b", 0.0245, 0.3553, 0.7624]], "relaxed_in": "r²SCAN", "starting_structure": "a calculated one from the Alexandria database"}, "ground_state": {"method": "r²SCAN", "program": "our DFT code", "energy_above_hull_meV_per_atom": 64, "magnetic_order": "ferromagnetic", "kind_of_order_is_decided_in_this_method": false}, "notes_on_the_results": {"notes": ["Within 1.5 eV of the Fermi level the density of states, per eV and atom and averaged over about 0.1 eV, is highest (1.34) at −1.35 eV. Within 1.5 eV of the Fermi level it is lowest (0.36) at +0.40 eV.", "The remaining notes are on the crystal's structure and ground state.", "The magnetic order is undecided, since the lowest states are too close to rank with confidence."]}, "run_times": {"this_property": ["Our DFT code, r²SCAN single point with density of states, 2 runs (10 atoms, 13×13×13 k-mesh for the density of states, spin-polarised): 2.5 min (7×7×7 k-mesh) and 14 min (11×11×11 k-mesh) on 16 vCPUs."]}}